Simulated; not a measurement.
{"formula": "SrMg2SnGe", "space_group": "I4mm", "property": "optical response and colour of a metal", "method": {"name": "r²SCAN", "program": "dft", "known_error": "In our tests on 21 metals, its reflectance near 633 nm missed the measured one by 4 percentage points in the median, but by 19 to 28 in copper, TiN and AuAl₂, and in an earlier test by 38 in VN."}, "notes": ["The spectrum is that of independent particles, without local fields or spin–orbit coupling. The free electrons' damping isn't calculated, but taken as 0.1 eV. The transitions between bands are smeared by 0.1 eV, and their lifetimes, which would smooth peaks and dips, are left out.", "A reflectance is a flat surface's at normal incidence, and the colour is that of its mirror reflection in daylight. They and ε are means over polarisations. The film is free-standing and has that mean ε, and the sunlight is AM1.5G. The sphere is far smaller than the wavelength, and a value for a range is a mean over photon energy. The dip is the lowest clear local minimum from 390 to 750 nm, and its place is only rough.", "The lowest plasmon is taken as the first energy at which ε₁ rises through zero with an ε₂ under 2, or under 5 if that zero is sharp. The strongest peak of energy loss can lie far higher. Over 8 eV ε₁ often grazes zero, so the plasmon can be many eV wide, and another zero could have counted. Its energy hasn't been tested against measurement."], "values": {"unscreened_plasma_energy_of_free_electrons_eV": 2.8, "polarisation_of_plasmon_and_onset": "none, as they are those of the mean ε", "lowest_plasmon_eV": 12.34, "interband_onset_eV": null, "reflectance_percent": {"450 nm": 48, "550 nm": 52, "633 nm": 50, "650 nm": 50}, "permittivity_at_633_nm": {"ε1": 5.8, "ε2": 19}, "dip_in_reflectance": {"wavelength_nm": 410, "reflectance_percent": 46}, "interband_ε2": {"0.5 eV": 15, "0.75 eV": 8.3, "1 eV": 8.2, "1.25 eV": 9.3, "1.5 eV": 19, "2 eV": 18, "3 eV": 14, "5 eV": 5.5}, "colour_CIELAB": {"L*": 77, "a*": -2, "b*": 3, "C*": 4}, "sunlight_absorbed_by_an_opaque_piece_percent": 53, "daylight_through_a_10_nm_film_percent": 23, "width_of_hyperbolic_range_eV": 0.0, "absorption_of_a_small_sphere_in_water_um2_per_um3": {"400 to 700 nm": 12, "700 to 1350 nm": 3.1}, "mean_interband_ε2_from_800_to_2500_nm": 11}, "structure": {"cell": {"a": 4.65, "c": 11.895}, "sites": [["Sr", "2a", 0, 0, 0], ["Mg", "4b", 0, 0.5, 0.2437], ["Sn", "2a", 0, 0, 0.3884], ["Ge", "2a", 0, 0, 0.6188]], "relaxed_in": "r²SCAN", "starting_structure": "a calculated one from the Open Quantum Materials Database"}, "ground_state": {"method": "r²SCAN", "program": "dft", "energy_above_hull_meV_per_atom": 23, "magnetic_order": "none"}, "notes_on_the_results": {"notes": ["The mean ε₁ first rises through zero at 0.68 eV, but with an ε₂ of 12 that is too damped to count as a plasmon. The lowest zero that is sharp, or has little loss, is the plasmon at 12.34 eV.", "Up to 8 eV, the mean ε₂ of the transitions between bands has local peaks of 23 at 1.7 eV and 18 at 3.4 eV. It is already over 1 at 0.3 eV, the lowest energy that is looked at, so no onset is given. A clear window, in which it stays under 1 just above the plasmon, is looked for only where the plasmon lies under 5 eV.", "At 633 nm, by axis, ε is 14 + 13i across c and −10 + 31i along c. Depending on the polarisation, it reflects 42% across c and 67% along c, a contrast of 25 points.", "Between 0.5 and 5 eV, a small sphere of it in water absorbs with its most prominent peak at 0.76 eV, where its cross-section for each volume is 7.7 μm² per μm³ and ε is −1.5 + 7.2i for the polarisation that absorbs most. By 5 eV that cross-section has risen further, to 91. The sphere's plasmon needs ε₁ near −3.5 and a small ε₂.", "From 1.79 eV to 3.55 eV, ε₁ is negative for one polarisation and positive for another, and that is the widest of several such stretches. But to count as hyperbolic it has to be larger in size than ε₂ in both, and no such range is 0.05 eV wide. Within that stretch it comes nearest at 2.04 eV, where ε is 15 + 14i across c and −9.4 + 25i along c."]}, "run_times": {"this_property": ["r²SCAN single point with independent-particle optics (5 atoms, 512 k-points, 71 bands, k·p interpolation between the k-points): 46 s on 4 vCPUs (AMD EPYC)."]}}